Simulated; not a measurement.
{"material": "amorphous Zr₀.₉Zn₀.₁O₁.₉ on GaN", "family": "amorphous insulators on GaN and silicon carbide", "design": {"channel": "GaN", "host": "Zr", "guest": "Zn", "share": 0.1, "nitrogen": 0}, "what": "one periodic stack of amorphous Zr₀.₉Zn₀.₁O₁.₉ and GaN(0001), with two interfaces", "formula": "Ga120Zn4Zr33H18N120O79", "method": "Quenched from the melt with the learned potential PET-MAD, and partly relaxed in r²SCAN with the channel's inner planes held. The barriers use this stack's line-up, HSE06 edges for the channel, and dielectric-dependent PBE0 edges for the vibrating glass. The channel is two mirrored halves, whose backs are capped with hydrogen and face each other across a gap.", "check_against_measurements": {"summary": "Barriers for holes were compared with 18 photoemission values from three groups, mostly of simple oxides on GaN. A change of insulator within one group's values was 0.63 eV off, against 1.03 eV for predicting no change, but among the metal oxides alone it was hardly better than predicting no change. Barriers for electrons failed the same check (1.6 eV off, no better than no change), and oxynitrides, the interface's own dipole and the other properties are unchecked.", "properties": {"barrier for holes": {"bar": "missed, with an error in a change of 0.63 eV, where 0.5 was allowed and predicting no change gives 1.03", "least_change_taken_as_resolved": "0.65 eV"}}, "failed": {"barrier for electrons": "an error in a change of 1.63 eV, against a bar of 0.50 and 1.60 for predicting no change"}}, "known_limit": "Against 12 measured cases on GaN and SiC, ten of this method's conduction edges were within about 0.8 eV, as often high as low. MgO's was about 3 eV too low, and that of an oxide of Al and Ti 1.5 eV too high. So a change in the barrier for electrons between insulators was no better than predicting none.", "caveats": ["By our own rule, a cell is partly crystallised if its cations' strongest Bragg peak is over half a perfect crystal's. Glassy ones have 0.15 to 0.4 of it, and some lie between.", "The hybrid's gaps of these glasses can miss those of real films by about 2 eV either way. Silica's is 9.9 eV against a measured 8.9 (Afanas'ev and Stesmans, 2000), and MgO's barriers on GaN are 2.3 eV for holes and 0.1 for electrons, against a measured 1.2 and 2.8 (Supardan and colleagues, 2019)."], "against_photoemission": "This very pair wasn't compared. In the check's ZrO₂ on GaN, the insulator's conduction edge over the channel's valence edge is 0.32 eV below one group's measured value, and the barrier for holes is 0.75 eV above one group's measured value. This design may miss by another amount.", "quench_ps": 13.8, "partly_crystallised": false, "strongest_bragg_peak_of_the_cations": 0.37, "barriers_ev": {"electrons": 1.28, "holes": 1.104}, "r2scan_gap_at_one_k_point_ev": 2.417, "largest_force_left_ev_angstrom": 0.11, "structure_from_learned_potential": {"lattice_angstrom": [[9.567, 5.524, 0.0], [-9.567, 5.524, 0.0], [0.0, 0.0, 44.668]], "sites_fractional": [["Ga", 0.0018, 0.5012, 0.627], ["Ga", 0.1691, 0.8363, 0.6278], ["Ga", 0.9989, 0.9989, 0.6287], ["Ga", 0.169, 0.3344, 0.6288], ["Ga", 0.336, 0.6687, 0.6292], ["Ga", 0.3326, 0.1651, 0.6281], ["Ga", 0.5004, 0.4987, 0.6283], ["Ga", 0.6662, 0.8308, 0.6276], ["Ga", 0.5023, 0.0008, 0.6276], ["Ga", 0.6675, 0.3334, 0.6281], ["Ga", 0.836, 0.6665, 0.6273], ["Ga", 0.8336, 0.1666, 0.6267], ["N", 0.1695, 0.6681, 0.6139], ["N", 0.3356, 0.0016, 0.6136], ["N", 0.1659, 0.1665, 0.6144], ["N", 0.3345, 0.5011, 0.6146], ["N", 0.5008, 0.8321, 0.6134], ["N", 0.4986, 0.3325, 0.6138], ["N", 0.6663, 0.6644, 0.6136], ["N", 0.833, 0.9985, 0.6138], ["N", 0.6683, 0.1677, 0.6133], ["N", 0.8347, 0.499, 0.6135], ["N", 0.0017, 0.8352, 0.6137], ["N", 0.0027, 0.334, 0.6136], ["Ga", 0.1676, 0.6671, 0.5702], ["Ga", 0.3335, 0.0002, 0.57], ["Ga", 0.1666, 0.1667, 0.5704], ["Ga", 0.3337, 0.5004, 0.5705], ["Ga", 0.4999, 0.8329, 0.57], ["Ga", 0.4998, 0.3332, 0.5702], ["Ga", 0.6662, 0.6662, 0.5701], ["Ga", 0.8334, 0.9995, 0.5701], ["Ga", 0.6667, 0.1667, 0.5699], ["Ga", 0.8334, 0.4996, 0.5699], ["Ga", 0.0, 0.8336, 0.5701], ["Ga", 0.0009, 0.3336, 0.57], ["N", 0.0, 0.5, 0.5557], ["N", 0.1667, 0.8333, 0.5557], ["N", 0.0, 0.0, 0.5557], ["N", 0.1667, 0.3333, 0.5557], ["N", 0.3333, 0.6667, 0.5557], ["N", 0.3333, 0.1667, 0.5557], ["N", 0.5, 0.5, 0.5557], ["N", 0.6667, 0.8333, 0.5557], ["N", 0.5, 0.0, 0.5557], ["N", 0.6667, 0.3333, 0.5557], ["N", 0.8333, 0.6667, 0.5557], ["N", 0.8333, 0.1667, 0.5557], ["Ga", 0.0, 0.5, 0.5118], ["Ga", 0.1667, 0.8333, 0.5118], ["Ga", 0.0, 0.0, 0.5118], ["Ga", 0.1667, 0.3333, 0.5118], ["Ga", 0.3333, 0.6667, 0.5118], ["Ga", 0.3333, 0.1667, 0.5118], ["Ga", 0.5, 0.5, 0.5118], ["Ga", 0.6667, 0.8333, 0.5118], ["Ga", 0.5, 0.0, 0.5118], ["Ga", 0.6667, 0.3333, 0.5118], ["Ga", 0.8333, 0.6667, 0.5118], ["Ga", 0.8333, 0.1667, 0.5118], ["N", 0.1667, 0.6667, 0.4975], ["N", 0.3333, 1.0, 0.4975], ["N", 0.1667, 0.1667, 0.4975], ["N", 0.3333, 0.5, 0.4975], ["N", 0.5, 0.8333, 0.4975], ["N", 0.5, 0.3333, 0.4975], ["N", 0.6667, 0.6667, 0.4975], ["N", 0.8333, 1.0, 0.4975], ["N", 0.6667, 0.1667, 0.4975], ["N", 0.8333, 0.5, 0.4975], ["N", 0.0, 0.8333, 0.4975], ["N", 1.0, 0.3333, 0.4975], ["Ga", 0.1667, 0.6667, 0.4537], ["Ga", 0.3333, 1.0, 0.4537], ["Ga", 0.1667, 0.1667, 0.4537], ["Ga", 0.3333, 0.5, 0.4537], ["Ga", 0.5, 0.8333, 0.4537], ["Ga", 0.5, 0.3333, 0.4537], ["Ga", 0.6667, 0.6667, 0.4537], ["Ga", 0.8333, 1.0, 0.4537], ["Ga", 0.6667, 0.1667, 0.4537], ["Ga", 0.8333, 0.5, 0.4537], ["Ga", 0.0, 0.8333, 0.4537], ["Ga", 1.0, 0.3333, 0.4537], ["N", 0.0, 0.5, 0.4394], ["N", 0.1667, 0.8333, 0.4394], ["N", 0.0, 0.0, 0.4394], ["N", 0.1667, 0.3333, 0.4394], ["N", 0.3333, 0.6667, 0.4394], ["N", 0.3333, 0.1667, 0.4394], ["N", 0.5, 0.5, 0.4394], ["N", 0.6667, 0.8333, 0.4394], ["N", 0.5, 0.0, 0.4394], ["N", 0.6667, 0.3333, 0.4394], ["N", 0.8333, 0.6667, 0.4394], ["N", 0.8333, 0.1667, 0.4394], ["Ga", 0.0, 0.5, 0.3956], ["Ga", 0.1667, 0.8333, 0.3956], ["Ga", 0.0, 0.0, 0.3956], ["Ga", 0.1667, 0.3333, 0.3956], ["Ga", 0.3333, 0.6667, 0.3956], ["Ga", 0.3333, 0.1667, 0.3956], ["Ga", 0.5, 0.5, 0.3956], ["Ga", 0.6667, 0.8333, 0.3956], ["Ga", 0.5, 0.0, 0.3956], ["Ga", 0.6667, 0.3333, 0.3956], ["Ga", 0.8333, 0.6667, 0.3956], ["Ga", 0.8333, 0.1667, 0.3956], ["N", 0.1667, 0.6667, 0.3812], ["N", 0.3333, 1.0, 0.3812], ["N", 0.1667, 0.1667, 0.3812], ["N", 0.3333, 0.5, 0.3812], ["N", 0.5, 0.8333, 0.3812], ["N", 0.5, 0.3333, 0.3812], ["N", 0.6667, 0.6667, 0.3812], ["N", 0.8333, 1.0, 0.3812], ["N", 0.6667, 0.1667, 0.3812], ["N", 0.8333, 0.5, 0.3812], ["N", 0.0, 0.8333, 0.3812], ["N", 1.0, 0.3333, 0.3812], ["H", 0.3333, 1.0, 0.3584], ["H", 0.1667, 0.1667, 0.3584], ["H", 0.3333, 0.5, 0.3584], ["H", 0.5, 0.8333, 0.3584], ["H", 0.6667, 0.6667, 0.3584], ["H", 0.6667, 0.1667, 0.3584], ["H", 0.8333, 0.5, 0.3584], ["H", 0.0, 0.8333, 0.3584], ["H", 1.0, 0.3333, 0.3584], ["Ga", 0.0112, 0.5035, 0.9988], ["Ga", 0.1685, 0.8355, 0.0009], ["Ga", 0.0014, 0.0035, 0.0038], ["Ga", 0.1673, 0.3314, 0.9987], ["Ga", 0.3388, 0.6753, 0.997], ["Ga", 0.3367, 0.1687, 0.0005], ["Ga", 0.4989, 0.5005, 0.0004], ["Ga", 0.6683, 0.8379, 0.0013], ["Ga", 0.5088, 0.0061, 0.0003], ["Ga", 0.6725, 0.3375, 0.0015], ["Ga", 0.8351, 0.668, 0.0012], ["Ga", 0.839, 0.1766, 0.998], ["N", 0.1726, 0.671, 0.0142], ["N", 0.3381, 0.0023, 0.0141], ["N", 0.1715, 0.1696, 0.0152], ["N", 0.3319, 0.5036, 0.0123], ["N", 0.5022, 0.8367, 0.0145], ["N", 0.5027, 0.3347, 0.0147], ["N", 0.6667, 0.6688, 0.0147], ["N", 0.8341, 0.0073, 0.0144], ["N", 0.673, 0.1717, 0.0147], ["N", 0.8429, 0.5044, 0.0139], ["N", 0.0015, 0.8346, 0.0151], ["N", 0.005, 0.3361, 0.0143], ["Ga", 0.1678, 0.6669, 0.0577], ["Ga", 0.3343, 0.0005, 0.058], ["Ga", 0.168, 0.1681, 0.0585], ["Ga", 0.3324, 0.5008, 0.057], ["Ga", 0.4995, 0.8331, 0.058], ["Ga", 0.5001, 0.3333, 0.0583], ["Ga", 0.6664, 0.6667, 0.0583], ["Ga", 0.8327, 0.0015, 0.0582], ["Ga", 0.668, 0.167, 0.0582], ["Ga", 0.8355, 0.5005, 0.0579], ["Ga", 0.0005, 0.8329, 0.0586], ["Ga", 0.0004, 0.3335, 0.0577], ["N", 0.0, 0.5, 0.0725], ["N", 0.1667, 0.8333, 0.0725], ["N", 0.0, 0.0, 0.0725], ["N", 0.1667, 0.3333, 0.0725], ["N", 0.3333, 0.6667, 0.0725], ["N", 0.3333, 0.1667, 0.0725], ["N", 0.5, 0.5, 0.0725], ["N", 0.6667, 0.8333, 0.0725], ["N", 0.5, 0.0, 0.0725], ["N", 0.6667, 0.3333, 0.0725], ["N", 0.8333, 0.6667, 0.0725], ["N", 0.8333, 0.1667, 0.0725], ["Ga", 0.0, 0.5, 0.1163], ["Ga", 0.1667, 0.8333, 0.1163], ["Ga", 0.0, 0.0, 0.1163], ["Ga", 0.1667, 0.3333, 0.1163], ["Ga", 0.3333, 0.6667, 0.1163], ["Ga", 0.3333, 0.1667, 0.1163], ["Ga", 0.5, 0.5, 0.1163], ["Ga", 0.6667, 0.8333, 0.1163], ["Ga", 0.5, 0.0, 0.1163], ["Ga", 0.6667, 0.3333, 0.1163], ["Ga", 0.8333, 0.6667, 0.1163], ["Ga", 0.8333, 0.1667, 0.1163], ["N", 0.1667, 0.6667, 0.1306], ["N", 0.3333, 1.0, 0.1306], ["N", 0.1667, 0.1667, 0.1306], ["N", 0.3333, 0.5, 0.1306], ["N", 0.5, 0.8333, 0.1306], ["N", 0.5, 0.3333, 0.1306], ["N", 0.6667, 0.6667, 0.1306], ["N", 0.8333, 1.0, 0.1306], ["N", 0.6667, 0.1667, 0.1306], ["N", 0.8333, 0.5, 0.1306], ["N", 0.0, 0.8333, 0.1306], ["N", 1.0, 0.3333, 0.1306], ["Ga", 0.1667, 0.6667, 0.1744], ["Ga", 0.3333, 1.0, 0.1744], ["Ga", 0.1667, 0.1667, 0.1744], ["Ga", 0.3333, 0.5, 0.1744], ["Ga", 0.5, 0.8333, 0.1744], ["Ga", 0.5, 0.3333, 0.1744], ["Ga", 0.6667, 0.6667, 0.1744], ["Ga", 0.8333, 1.0, 0.1744], ["Ga", 0.6667, 0.1667, 0.1744], ["Ga", 0.8333, 0.5, 0.1744], ["Ga", 0.0, 0.8333, 0.1744], ["Ga", 1.0, 0.3333, 0.1744], ["N", 0.0, 0.5, 0.1888], ["N", 0.1667, 0.8333, 0.1888], ["N", 0.0, 0.0, 0.1888], ["N", 0.1667, 0.3333, 0.1888], ["N", 0.3333, 0.6667, 0.1888], ["N", 0.3333, 0.1667, 0.1888], ["N", 0.5, 0.5, 0.1888], ["N", 0.6667, 0.8333, 0.1888], ["N", 0.5, 0.0, 0.1888], ["N", 0.6667, 0.3333, 0.1888], ["N", 0.8333, 0.6667, 0.1888], ["N", 0.8333, 0.1667, 0.1888], ["Ga", 0.0, 0.5, 0.2326], ["Ga", 0.1667, 0.8333, 0.2326], ["Ga", 0.0, 0.0, 0.2326], ["Ga", 0.1667, 0.3333, 0.2326], ["Ga", 0.3333, 0.6667, 0.2326], ["Ga", 0.3333, 0.1667, 0.2326], ["Ga", 0.5, 0.5, 0.2326], ["Ga", 0.6667, 0.8333, 0.2326], ["Ga", 0.5, 0.0, 0.2326], ["Ga", 0.6667, 0.3333, 0.2326], ["Ga", 0.8333, 0.6667, 0.2326], ["Ga", 0.8333, 0.1667, 0.2326], ["N", 0.1667, 0.6667, 0.2469], ["N", 0.3333, 1.0, 0.2469], ["N", 0.1667, 0.1667, 0.2469], ["N", 0.3333, 0.5, 0.2469], ["N", 0.5, 0.8333, 0.2469], ["N", 0.5, 0.3333, 0.2469], ["N", 0.6667, 0.6667, 0.2469], ["N", 0.8333, 1.0, 0.2469], ["N", 0.6667, 0.1667, 0.2469], ["N", 0.8333, 0.5, 0.2469], ["N", 0.0, 0.8333, 0.2469], ["N", 1.0, 0.3333, 0.2469], ["H", 0.3333, 1.0, 0.2697], ["H", 0.1667, 0.1667, 0.2697], ["H", 0.3333, 0.5, 0.2697], ["H", 0.5, 0.8333, 0.2697], ["H", 0.6667, 0.6667, 0.2697], ["H", 0.6667, 0.1667, 0.2697], ["H", 0.8333, 0.5, 0.2697], ["H", 0.0, 0.8333, 0.2697], ["H", 1.0, 0.3333, 0.2697], ["O", 0.136, 0.2351, 0.9023], ["Zr", 0.1468, 0.1084, 0.9334], ["O", 0.1389, 0.2826, 0.9579], ["O", 0.1733, 0.9945, 0.735], ["Zr", 0.639, 0.4892, 0.9363], ["O", 0.4946, 0.7123, 0.8987], ["O", 0.7442, 0.9206, 0.9001], ["Zr", 0.5875, 0.4203, 0.8598], ["O", 0.3405, 0.6713, 0.6715], ["O", 0.9947, 0.0062, 0.6707], ["O", 0.6036, 0.4744, 0.7236], ["O", 0.6849, 0.9709, 0.7217], ["Zn", 0.2403, 0.3007, 0.7628], ["O", 0.8964, 0.4414, 0.9114], ["Zr", 0.4378, 0.0423, 0.8728], ["O", 0.0941, 0.6393, 0.7786], ["O", 0.3079, 0.2939, 0.7157], ["Zr", 0.7602, 0.0721, 0.8673], ["O", 0.8097, 0.997, 0.779], ["O", 0.8247, 0.6602, 0.6677], ["O", 0.1063, 0.3937, 0.7701], ["O", 0.8541, 0.2269, 0.9571], ["Zr", 0.0774, 0.3624, 0.8165], ["Zr", 0.0821, 0.8831, 0.8701], ["O", 0.8961, 0.8663, 0.8524], ["O", 0.6187, 0.66, 0.7851], ["Zr", 0.0394, 0.3444, 0.9275], ["Zr", 0.2719, 0.6147, 0.7587], ["O", 0.6433, 0.3219, 0.6683], ["O", 0.1756, 0.5099, 0.7163], ["O", 0.3973, 0.2705, 0.7722], ["Zr", 0.178, 0.69, 0.9307], ["O", 0.7476, 0.4379, 0.7726], ["O", 0.3549, 0.8766, 0.9107], ["O", 0.4216, 0.4152, 0.8858], ["O", 0.5872, 0.404, 0.8147], ["Zr", 0.1466, 0.6805, 0.6947], ["O", 0.2304, 0.3751, 0.8448], ["O", 0.279, 0.5859, 0.8034], ["O", 0.3173, 0.7835, 0.7247], ["O", 0.1691, 0.8285, 0.6686], ["Zn", 0.3506, 0.9985, 0.9444], ["O", 0.986, 0.9934, 0.9626], ["O", 0.9983, 0.9253, 0.9091], ["O", 0.5362, 0.5985, 0.8459], ["O", 0.4804, 0.7881, 0.7737], ["O", 0.756, 0.3671, 0.8508], ["Zr", 0.9495, 0.9964, 0.8147], ["Zr", 0.2562, 0.2252, 0.8671], ["O", 0.1742, 0.3437, 0.6712], ["Zr", 0.6907, 0.6567, 0.6952], ["O", 0.0609, 0.5081, 0.8417], ["Zr", 0.6767, 0.83, 0.7534], ["Zr", 0.5344, 0.8681, 0.9282], ["O", 0.929, 0.1573, 0.8393], ["O", 0.0715, 0.5155, 0.9588], ["O", 0.5092, 0.9838, 0.6677], ["Zr", 0.9963, 0.3305, 0.6932], ["Zr", 0.5014, 0.7234, 0.8154], ["O", 0.4897, 0.4756, 0.9598], ["Zr", 0.923, 0.1957, 0.7597], ["Zn", 0.8216, 0.9993, 0.6878], ["O", 0.0753, 0.178, 0.7891], ["Zr", 0.0721, 0.814, 0.7609], ["O", 0.8115, 0.667, 0.96], ["Zr", 0.6953, 0.2875, 0.8081], ["Zr", 0.3461, 0.5546, 0.8761], ["O", 0.2729, 0.9014, 0.8505], ["Zr", 0.9234, 0.5372, 0.87], ["Zr", 0.5016, 0.2897, 0.697], ["O", 0.6711, 0.8779, 0.839], ["O", 0.4766, 0.1384, 0.7238], ["O", 0.9594, 0.8564, 0.7873], ["O", 0.8537, 0.1734, 0.6681], ["O", 0.5516, 0.1254, 0.7864], ["O", 0.0661, 0.7157, 0.8971], ["O", 0.3667, 0.4972, 0.7511], ["O", 0.6726, 0.8556, 0.9593], ["O", 0.496, 0.4941, 0.671], ["Zr", 0.1934, 0.7204, 0.8226], ["O", 0.606, 0.0631, 0.9024], ["O", 0.3149, 0.1431, 0.9587], ["Zr", 0.7037, 0.7506, 0.8706], ["O", 0.5214, 0.6872, 0.7157], ["O", 0.6862, 0.3564, 0.9604], ["O", 0.8, 0.7844, 0.7288], ["O", 0.889, 0.3227, 0.7309], ["O", 0.6059, 0.0911, 0.8459], ["O", 0.2561, 0.0659, 0.8968], ["Zr", 0.8284, 0.8389, 0.9365], ["Zr", 0.3874, 0.0864, 0.7636], ["O", 0.668, 0.8232, 0.6696], ["O", 0.1904, 0.525, 0.9053], ["O", 0.0169, 0.1707, 0.7207], ["O", 0.319, 0.1598, 0.67], ["O", 0.1346, 0.0603, 0.8405], ["O", 0.0153, 0.4993, 0.6691], ["O", 0.007, 0.6634, 0.7264], ["O", 0.3641, 0.7238, 0.9558], ["O", 0.5311, 0.0282, 0.9588], ["O", 0.172, 0.8315, 0.9594], ["Zn", 0.9212, 0.4915, 0.7526], ["O", 0.2509, 0.8992, 0.7858], ["Zr", 0.7275, 0.2536, 0.9255], ["Zr", 0.3477, 0.4914, 0.702], ["Zr", 0.5795, 0.4681, 0.7713], ["O", 0.432, 0.2094, 0.855], ["O", 0.6112, 0.3382, 0.9045], ["O", 0.8767, 0.2167, 0.899], ["O", 0.7729, 0.5977, 0.8676], ["Zr", 0.4979, 0.8551, 0.6975], ["O", 0.6976, 0.6666, 0.9123], ["Zr", 0.1547, 0.1049, 0.7002], ["O", 0.8709, 0.2846, 0.796], ["O", 0.3626, 0.7172, 0.8482], ["O", 0.0238, 0.7149, 0.8399]]}, "structure_after_r2scan": {"lattice_angstrom": [[9.567, 5.524, 0.0], [-9.567, 5.524, 0.0], [0.0, 0.0, 44.668]], "sites_fractional": [["Ga", 0.9987, 0.4985, 0.6272], ["Ga", 0.1662, 0.8334, 0.628], ["Ga", 0.9962, 0.9967, 0.6286], ["Ga", 0.1661, 0.3322, 0.6289], ["Ga", 0.3331, 0.666, 0.6292], ["Ga", 0.3295, 0.1622, 0.6282], ["Ga", 0.4972, 0.4958, 0.6284], ["Ga", 0.6634, 0.828, 0.6278], ["Ga", 0.4998, 0.998, 0.6277], ["Ga", 0.6643, 0.3306, 0.6284], ["Ga", 0.8328, 0.664, 0.6276], ["Ga", 0.8308, 0.164, 0.6268], ["N", 0.1666, 0.6654, 0.614], ["N", 0.333, 0.9989, 0.6137], ["N", 0.1634, 0.1646, 0.6144], ["N", 0.3319, 0.4986, 0.6146], ["N", 0.4983, 0.8295, 0.6135], ["N", 0.4959, 0.3299, 0.6139], ["N", 0.6634, 0.6617, 0.6136], ["N", 0.8302, 0.996, 0.6138], ["N", 0.6657, 0.1654, 0.6135], ["N", 0.8319, 0.4965, 0.6138], ["N", 0.999, 0.8327, 0.6138], ["N", 1.0, 0.3318, 0.6138], ["Ga", 0.1673, 0.6668, 0.5703], ["Ga", 0.3335, 0.0001, 0.5701], ["Ga", 0.1663, 0.1666, 0.5704], ["Ga", 0.3333, 0.5002, 0.5706], ["Ga", 0.4997, 0.8326, 0.5701], ["Ga", 0.4995, 0.3331, 0.5703], ["Ga", 0.666, 0.666, 0.5701], ["Ga", 0.833, 0.9992, 0.5701], ["Ga", 0.6664, 0.1666, 0.57], ["Ga", 0.8331, 0.4994, 0.5701], ["Ga", 0.0, 0.8335, 0.5702], ["Ga", 0.0005, 0.3334, 0.5701], ["N", 0.0, 0.5, 0.5557], ["N", 0.1667, 0.8333, 0.5557], ["N", 0.0, 0.0, 0.5557], ["N", 0.1667, 0.3333, 0.5557], ["N", 0.3333, 0.6667, 0.5557], ["N", 0.3333, 0.1667, 0.5557], ["N", 0.5, 0.5, 0.5557], ["N", 0.6667, 0.8333, 0.5557], ["N", 0.5, 0.0, 0.5557], ["N", 0.6667, 0.3333, 0.5557], ["N", 0.8333, 0.6667, 0.5557], ["N", 0.8333, 0.1667, 0.5557], ["Ga", 0.0, 0.5, 0.5118], ["Ga", 0.1667, 0.8333, 0.5118], ["Ga", 0.0, 0.0, 0.5118], ["Ga", 0.1667, 0.3333, 0.5118], ["Ga", 0.3333, 0.6667, 0.5118], ["Ga", 0.3333, 0.1667, 0.5118], ["Ga", 0.5, 0.5, 0.5118], ["Ga", 0.6667, 0.8333, 0.5118], ["Ga", 0.5, 0.0, 0.5118], ["Ga", 0.6667, 0.3333, 0.5118], ["Ga", 0.8333, 0.6667, 0.5118], ["Ga", 0.8333, 0.1667, 0.5118], ["N", 0.1667, 0.6667, 0.4975], ["N", 0.3333, 1.0, 0.4975], ["N", 0.1667, 0.1667, 0.4975], ["N", 0.3333, 0.5, 0.4975], ["N", 0.5, 0.8333, 0.4975], ["N", 0.5, 0.3333, 0.4975], ["N", 0.6667, 0.6667, 0.4975], ["N", 0.8333, 1.0, 0.4975], ["N", 0.6667, 0.1667, 0.4975], ["N", 0.8333, 0.5, 0.4975], ["N", 0.0, 0.8333, 0.4975], ["N", 1.0, 0.3333, 0.4975], ["Ga", 0.1667, 0.6667, 0.4537], ["Ga", 0.3333, 1.0, 0.4537], ["Ga", 0.1667, 0.1667, 0.4537], ["Ga", 0.3333, 0.5, 0.4537], ["Ga", 0.5, 0.8333, 0.4537], ["Ga", 0.5, 0.3333, 0.4537], ["Ga", 0.6667, 0.6667, 0.4537], ["Ga", 0.8333, 1.0, 0.4537], ["Ga", 0.6667, 0.1667, 0.4537], ["Ga", 0.8333, 0.5, 0.4537], ["Ga", 0.0, 0.8333, 0.4537], ["Ga", 1.0, 0.3333, 0.4537], ["N", 0.0, 0.5, 0.4394], ["N", 0.1667, 0.8333, 0.4394], ["N", 0.0, 0.0, 0.4394], ["N", 0.1667, 0.3333, 0.4394], ["N", 0.3333, 0.6667, 0.4394], ["N", 0.3333, 0.1667, 0.4394], ["N", 0.5, 0.5, 0.4394], ["N", 0.6667, 0.8333, 0.4394], ["N", 0.5, 0.0, 0.4394], ["N", 0.6667, 0.3333, 0.4394], ["N", 0.8333, 0.6667, 0.4394], ["N", 0.8333, 0.1667, 0.4394], ["Ga", 0.0, 0.5, 0.3956], ["Ga", 0.1667, 0.8333, 0.3956], ["Ga", 0.0, 0.0, 0.3956], ["Ga", 0.1667, 0.3333, 0.3956], ["Ga", 0.3333, 0.6667, 0.3956], ["Ga", 0.3333, 0.1667, 0.3956], ["Ga", 0.5, 0.5, 0.3956], ["Ga", 0.6667, 0.8333, 0.3956], ["Ga", 0.5, 0.0, 0.3956], ["Ga", 0.6667, 0.3333, 0.3956], ["Ga", 0.8333, 0.6667, 0.3956], ["Ga", 0.8333, 0.1667, 0.3956], ["N", 0.1667, 0.6667, 0.3812], ["N", 0.3333, 1.0, 0.3812], ["N", 0.1667, 0.1667, 0.3812], ["N", 0.3333, 0.5, 0.3812], ["N", 0.5, 0.8333, 0.3812], ["N", 0.5, 0.3333, 0.3812], ["N", 0.6667, 0.6667, 0.3812], ["N", 0.8333, 1.0, 0.3812], ["N", 0.6667, 0.1667, 0.3812], ["N", 0.8333, 0.5, 0.3812], ["N", 0.0, 0.8333, 0.3812], ["N", 1.0, 0.3333, 0.3812], ["H", 0.3333, 1.0, 0.3584], ["H", 0.1667, 0.1667, 0.3584], ["H", 0.3333, 0.5, 0.3584], ["H", 0.5, 0.8333, 0.3584], ["H", 0.6667, 0.6667, 0.3584], ["H", 0.6667, 0.1667, 0.3584], ["H", 0.8333, 0.5, 0.3584], ["H", 0.0, 0.8333, 0.3584], ["H", 1.0, 0.3333, 0.3584], ["Ga", 0.0093, 0.5024, 0.9988], ["Ga", 0.1663, 0.834, 0.0008], ["Ga", 0.9994, 0.0027, 0.0035], ["Ga", 0.1651, 0.3301, 0.9983], ["Ga", 0.3368, 0.6742, 0.9969], ["Ga", 0.3345, 0.1673, 0.0003], ["Ga", 0.4975, 0.4997, 0.0004], ["Ga", 0.6663, 0.8372, 0.0011], ["Ga", 0.5071, 0.0057, 0.9997], ["Ga", 0.6706, 0.3366, 0.0015], ["Ga", 0.8337, 0.6675, 0.001], ["Ga", 0.8371, 0.1761, 0.998], ["N", 0.1711, 0.67, 0.0142], ["N", 0.3365, 0.0013, 0.0139], ["N", 0.1697, 0.1687, 0.015], ["N", 0.3303, 0.5026, 0.0122], ["N", 0.5006, 0.8364, 0.0143], ["N", 0.5009, 0.3337, 0.0147], ["N", 0.6654, 0.6685, 0.0145], ["N", 0.8324, 0.0067, 0.0143], ["N", 0.6711, 0.1709, 0.0146], ["N", 0.8413, 0.5038, 0.0138], ["N", 0.0, 0.8342, 0.0151], ["N", 0.0036, 0.3353, 0.0142], ["Ga", 0.1676, 0.6667, 0.0577], ["Ga", 0.3341, 0.0002, 0.0578], ["Ga", 0.1679, 0.1681, 0.0584], ["Ga", 0.3322, 0.5007, 0.0569], ["Ga", 0.4992, 0.8333, 0.0578], ["Ga", 0.5, 0.3332, 0.0582], ["Ga", 0.6663, 0.6669, 0.0582], ["Ga", 0.8325, 0.0016, 0.0581], ["Ga", 0.6676, 0.1668, 0.0581], ["Ga", 0.8354, 0.5007, 0.0578], ["Ga", 0.0002, 0.8329, 0.0586], ["Ga", 0.0004, 0.3334, 0.0576], ["N", 0.0, 0.5, 0.0725], ["N", 0.1667, 0.8333, 0.0725], ["N", 0.0, 0.0, 0.0725], ["N", 0.1667, 0.3333, 0.0725], ["N", 0.3333, 0.6667, 0.0725], ["N", 0.3333, 0.1667, 0.0725], ["N", 0.5, 0.5, 0.0725], ["N", 0.6667, 0.8333, 0.0725], ["N", 0.5, 0.0, 0.0725], ["N", 0.6667, 0.3333, 0.0725], ["N", 0.8333, 0.6667, 0.0725], ["N", 0.8333, 0.1667, 0.0725], ["Ga", 0.0, 0.5, 0.1163], ["Ga", 0.1667, 0.8333, 0.1163], ["Ga", 0.0, 0.0, 0.1163], ["Ga", 0.1667, 0.3333, 0.1163], ["Ga", 0.3333, 0.6667, 0.1163], ["Ga", 0.3333, 0.1667, 0.1163], ["Ga", 0.5, 0.5, 0.1163], ["Ga", 0.6667, 0.8333, 0.1163], ["Ga", 0.5, 0.0, 0.1163], ["Ga", 0.6667, 0.3333, 0.1163], ["Ga", 0.8333, 0.6667, 0.1163], ["Ga", 0.8333, 0.1667, 0.1163], ["N", 0.1667, 0.6667, 0.1306], ["N", 0.3333, 1.0, 0.1306], ["N", 0.1667, 0.1667, 0.1306], ["N", 0.3333, 0.5, 0.1306], ["N", 0.5, 0.8333, 0.1306], ["N", 0.5, 0.3333, 0.1306], ["N", 0.6667, 0.6667, 0.1306], ["N", 0.8333, 1.0, 0.1306], ["N", 0.6667, 0.1667, 0.1306], ["N", 0.8333, 0.5, 0.1306], ["N", 0.0, 0.8333, 0.1306], ["N", 1.0, 0.3333, 0.1306], ["Ga", 0.1667, 0.6667, 0.1744], ["Ga", 0.3333, 1.0, 0.1744], ["Ga", 0.1667, 0.1667, 0.1744], ["Ga", 0.3333, 0.5, 0.1744], ["Ga", 0.5, 0.8333, 0.1744], ["Ga", 0.5, 0.3333, 0.1744], ["Ga", 0.6667, 0.6667, 0.1744], ["Ga", 0.8333, 1.0, 0.1744], ["Ga", 0.6667, 0.1667, 0.1744], ["Ga", 0.8333, 0.5, 0.1744], ["Ga", 0.0, 0.8333, 0.1744], ["Ga", 1.0, 0.3333, 0.1744], ["N", 0.0, 0.5, 0.1888], ["N", 0.1667, 0.8333, 0.1888], ["N", 0.0, 0.0, 0.1888], ["N", 0.1667, 0.3333, 0.1888], ["N", 0.3333, 0.6667, 0.1888], ["N", 0.3333, 0.1667, 0.1888], ["N", 0.5, 0.5, 0.1888], ["N", 0.6667, 0.8333, 0.1888], ["N", 0.5, 0.0, 0.1888], ["N", 0.6667, 0.3333, 0.1888], ["N", 0.8333, 0.6667, 0.1888], ["N", 0.8333, 0.1667, 0.1888], ["Ga", 0.0, 0.5, 0.2326], ["Ga", 0.1667, 0.8333, 0.2326], ["Ga", 0.0, 0.0, 0.2326], ["Ga", 0.1667, 0.3333, 0.2326], ["Ga", 0.3333, 0.6667, 0.2326], ["Ga", 0.3333, 0.1667, 0.2326], ["Ga", 0.5, 0.5, 0.2326], ["Ga", 0.6667, 0.8333, 0.2326], ["Ga", 0.5, 0.0, 0.2326], ["Ga", 0.6667, 0.3333, 0.2326], ["Ga", 0.8333, 0.6667, 0.2326], ["Ga", 0.8333, 0.1667, 0.2326], ["N", 0.1667, 0.6667, 0.2469], ["N", 0.3333, 1.0, 0.2469], ["N", 0.1667, 0.1667, 0.2469], ["N", 0.3333, 0.5, 0.2469], ["N", 0.5, 0.8333, 0.2469], ["N", 0.5, 0.3333, 0.2469], ["N", 0.6667, 0.6667, 0.2469], ["N", 0.8333, 1.0, 0.2469], ["N", 0.6667, 0.1667, 0.2469], ["N", 0.8333, 0.5, 0.2469], ["N", 0.0, 0.8333, 0.2469], ["N", 1.0, 0.3333, 0.2469], ["H", 0.3333, 1.0, 0.2697], ["H", 0.1667, 0.1667, 0.2697], ["H", 0.3333, 0.5, 0.2697], ["H", 0.5, 0.8333, 0.2697], ["H", 0.6667, 0.6667, 0.2697], ["H", 0.6667, 0.1667, 0.2697], ["H", 0.8333, 0.5, 0.2697], ["H", 0.0, 0.8333, 0.2697], ["H", 1.0, 0.3333, 0.2697], ["O", 0.1272, 0.2289, 0.9021], ["Zr", 0.1416, 0.1046, 0.9333], ["O", 0.1334, 0.2789, 0.9579], ["O", 0.1607, 0.9846, 0.7353], ["Zr", 0.6371, 0.4867, 0.9362], ["O", 0.4845, 0.7052, 0.8985], ["O", 0.735, 0.9145, 0.8999], ["Zr", 0.5778, 0.4129, 0.8595], ["O", 0.3347, 0.6668, 0.6715], ["O", 0.9901, 0.0027, 0.6705], ["O", 0.5941, 0.4663, 0.7236], ["O", 0.6779, 0.9622, 0.7218], ["Zn", 0.2294, 0.293, 0.763], ["O", 0.8872, 0.434, 0.9116], ["Zr", 0.4278, 0.0355, 0.8724], ["O", 0.0859, 0.6309, 0.7787], ["O", 0.2995, 0.2863, 0.7156], ["Zr", 0.7506, 0.0663, 0.8672], ["O", 0.799, 0.9879, 0.7789], ["O", 0.8172, 0.6548, 0.6679], ["O", 0.0974, 0.3848, 0.7704], ["O", 0.8479, 0.2228, 0.9572], ["Zr", 0.0668, 0.3538, 0.8166], ["Zr", 0.0734, 0.8759, 0.8702], ["O", 0.8873, 0.8563, 0.8526], ["O", 0.6085, 0.6502, 0.7848], ["Zr", 0.0309, 0.3385, 0.9273], ["Zr", 0.2637, 0.6078, 0.7589], ["O", 0.6376, 0.3163, 0.6686], ["O", 0.1686, 0.5038, 0.7164], ["O", 0.3846, 0.2615, 0.7725], ["Zr", 0.1711, 0.6852, 0.9305], ["O", 0.7372, 0.4272, 0.7726], ["O", 0.3472, 0.8703, 0.9104], ["O", 0.4112, 0.408, 0.8851], ["O", 0.5773, 0.3947, 0.8146], ["Zr", 0.1405, 0.6753, 0.6948], ["O", 0.2202, 0.367, 0.8445], ["O", 0.2716, 0.5793, 0.8035], ["O", 0.3112, 0.7771, 0.7247], ["O", 0.1622, 0.823, 0.6687], ["Zn", 0.3447, 0.9935, 0.9439], ["O", 0.9812, 0.9892, 0.9625], ["O", 0.9917, 0.922, 0.9089], ["O", 0.528, 0.5924, 0.8458], ["O", 0.4727, 0.7801, 0.7736], ["O", 0.7471, 0.36, 0.8507], ["Zr", 0.9346, 0.9865, 0.8153], ["Zr", 0.2459, 0.2181, 0.8668], ["O", 0.1684, 0.3406, 0.6712], ["Zr", 0.6827, 0.6499, 0.6953], ["O", 0.0532, 0.5006, 0.8419], ["Zr", 0.6677, 0.8205, 0.7535], ["Zr", 0.528, 0.8624, 0.9278], ["O", 0.9204, 0.1508, 0.8398], ["O", 0.0665, 0.5119, 0.9587], ["O", 0.5034, 0.9785, 0.6678], ["Zr", 0.9896, 0.3252, 0.6933], ["Zr", 0.4933, 0.7165, 0.8153], ["O", 0.4892, 0.475, 0.9598], ["Zr", 0.9143, 0.1866, 0.7597], ["Zn", 0.8166, 0.995, 0.6881], ["O", 0.063, 0.1681, 0.7893], ["Zr", 0.0587, 0.8042, 0.7612], ["O", 0.809, 0.6655, 0.9599], ["Zr", 0.6845, 0.2769, 0.8083], ["Zr", 0.336, 0.548, 0.8758], ["O", 0.2639, 0.8949, 0.8501], ["Zr", 0.9146, 0.5294, 0.87], ["Zr", 0.4943, 0.2825, 0.697], ["O", 0.6681, 0.8729, 0.8383], ["O", 0.4642, 0.1302, 0.7239], ["O", 0.9477, 0.8475, 0.7881], ["O", 0.8485, 0.1691, 0.6681], ["O", 0.5379, 0.1167, 0.7866], ["O", 0.0567, 0.7086, 0.8972], ["O", 0.3578, 0.49, 0.7509], ["O", 0.6672, 0.8533, 0.9592], ["O", 0.4887, 0.4876, 0.671], ["Zr", 0.1842, 0.7133, 0.8226], ["O", 0.5969, 0.0564, 0.9018], ["O", 0.3083, 0.1373, 0.9587], ["Zr", 0.6953, 0.7431, 0.8706], ["O", 0.5141, 0.68, 0.7158], ["O", 0.6804, 0.3525, 0.9604], ["O", 0.7913, 0.7736, 0.7293], ["O", 0.8818, 0.3146, 0.7309], ["O", 0.5968, 0.085, 0.8454], ["O", 0.2492, 0.0601, 0.8968], ["Zr", 0.8227, 0.8361, 0.9363], ["Zr", 0.3745, 0.0773, 0.7637], ["O", 0.6633, 0.8183, 0.6697], ["O", 0.1815, 0.5196, 0.9052], ["O", 0.0091, 0.1631, 0.7205], ["O", 0.313, 0.1541, 0.67], ["O", 0.1229, 0.0517, 0.8409], ["O", 0.0095, 0.4944, 0.6693], ["O", 0.0004, 0.6554, 0.7264], ["O", 0.3591, 0.721, 0.9558], ["O", 0.5274, 0.0271, 0.9582], ["O", 0.1662, 0.8269, 0.9593], ["Zn", 0.9116, 0.4827, 0.7527], ["O", 0.2378, 0.8901, 0.7858], ["Zr", 0.7176, 0.2458, 0.9256], ["Zr", 0.3402, 0.4846, 0.7022], ["Zr", 0.5693, 0.4586, 0.7713], ["O", 0.4222, 0.2025, 0.8548], ["O", 0.6044, 0.3336, 0.9046], ["O", 0.8665, 0.2101, 0.8992], ["O", 0.7628, 0.589, 0.8681], ["Zr", 0.4912, 0.8491, 0.6975], ["O", 0.6905, 0.6639, 0.9126], ["Zr", 0.1476, 0.0967, 0.7003], ["O", 0.8598, 0.2734, 0.7959], ["O", 0.3555, 0.7126, 0.8481], ["O", 0.0145, 0.7066, 0.8402]]}, "definitions": "The barrier for holes is the channel's valence edge less the insulator's, and that for electrons is the insulator's conduction edge less the channel's. By our own rule, the glass's valence edge passes over one filled level for every 20 anions, which in oxides usually puts it 0.2 to 0.7 eV under the highest, and with nitrogen can put it further. Its conduction edge passes over up to as many empty levels that are spread over fewer than ten atoms.", "run_times": ["r²SCAN and HSE06 on the channel's crystal (4 atoms): 11 s on 16 vCPUs (Intel Xeon).", "melt, quench and vibrations of the glass with PET-MAD, 6 runs (104 atoms): 1,054 to 2,416 s each on 4 vCPUs (AMD EPYC, Intel Xeon).", "r²SCAN relaxation of the glass in the DFT code, 6 runs (104 atoms): 164 to 324 s each on 16 vCPUs (AMD EPYC, Intel Xeon).", "levels of the glass in the DFT code, once with HSE06 and twice with dielectric-dependent PBE0, 6 runs (104 atoms): 260 to 695 s each on 16 vCPUs (AMD EPYC, Intel Xeon).", "melt and quench of the insulator on the channel with PET-MAD, 10 runs (284 atoms): 1,395 to 2,410 s each on 16 vCPUs (AMD EPYC).", "r²SCAN relaxation of the stack in the DFT code, 10 runs (374 atoms): 320 to 895 s each on 16 vCPUs (AMD EPYC, Intel Xeon)."]}